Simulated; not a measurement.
{"formula": "CaAuBi", "space_group": "F-43m", "property": "Raman spectrum", "method": {"name": "harmonic modes at Γ, from force constants by displacements in r²SCAN+rVV10", "program": "The DFT code, with our own scripts for the modes and their symmetries", "known_error": "In our tests on 8 metals, half of 23 measured Raman lines were met within 2.1%, but three were 13 to 15% off."}, "notes": ["Only a few kinds of bond are examined in naming a mode's motion, so it may also stretch others.", "The lines' areas aren't calculated.", "The k-points can move a metal's low modes far: in our tests a denser mesh raised one by half in one metal, and made a large imaginary one real in another.", "The vibrations are calculated without spin–orbit coupling, which can shift them with such heavy atoms."], "caution": "Some of these results are doubtful; see the notes after them.", "structure": {"cell": {"a": 6.866}, "sites": [["Ca", "4a", 0, 0, 0], ["Au", "4c", 0.25, 0.25, 0.25], ["Bi", "4b", 0.5, 0.5, 0.5]], "relaxed_in": "r²SCAN+rVV10", "starting_structure": "a measured one from the Crystallography Open Database"}, "values": {"lines_allowed_by_symmetry": 2, "strongest_line_cm-1": null, "strongest_line_percent_of_area": null, "strongest_line_efficiency_1e-9_per_cm_per_sr": null, "total_efficiency_1e-9_per_cm_per_sr": null, "lines": [{"frequency_cm-1": 90, "symmetry": "T2", "kinetic_energy_and_motion": "Au 51%, Bi 49%; stretches Au–Bi"}, {"frequency_cm-1": 182, "symmetry": "T2", "kinetic_energy_and_motion": "Ca 91%"}], "optical_modes_by_where_symmetry_allows_them": {"Raman and infrared": "2T2"}}, "ground_state": {"method": "r²SCAN+rVV10", "program": "dft", "energy_above_hull_meV_per_atom": 0, "magnetic_order": "none"}, "notes_on_the_results": {"notes": ["In r²SCAN+rVV10 the crystal has no gap, so any laser would be in resonance.", "A separate calculation of its harmonic spectrum, by frozen waves, found no imaginary mode at its own wavevectors.", "The remaining notes are on the crystal's structure and ground state.", "Learned potentials relaxed some other structures of this formula and put them higher, and DFT didn't calculate them, so one may still be lower."]}, "run_times": {"this_property": ["r²SCAN+rVV10 finite-difference Γ-point phonons with their ground state (3 atoms, 14×14×14 k-mesh): 30 s on 16 vCPUs (AMD EPYC)."]}}